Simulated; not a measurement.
{"fragment": "Cl", "formula": "Cl", "covered_by": "Si*, 12 in the cell, or 10.4 a nm²", "face": "NiSi₂(111)", "about": "Part of a network of reactions for the thermal atomic layer deposition of NiSi2 on itself. The slab was cut from the crystal at rev-vdW-DF2's lattice (a = 5.437 Å), and is 10.9 Å thick, with its lowest 50% of atoms held and Si outermost. In rev-vdW-DF2 it had the lowest surface energy of 18 endings of 9 low-index faces that aren't polar, each in its smallest cell, at chemical potentials midway between those of the film's equilibria with its two neighbouring solids. In rev-vdW-DF2's tests of this slab with Cl, CO and an adatom, a finer k-mesh than the energies' moved an energy of adsorption by up to 0.02 eV (2.5%), a wider cell (where the site was the same) by 0.009 eV (1.1%), and more held layers by 0.01 eV (1.2%), where the percentages are of those energies' mean size.", "method": "Plane-wave PAW DFT in our DFT code. rev-vdW-DF2 made the structures and vibrations, from starts that learned potentials proposed, and r²SCAN+rVV10, optB88-vdW and RPBE are single points on those structures. optB88-vdW is close kin to rev-vdW-DF2, so their agreement shows little. RPBE has no dispersion, so it binds large fragments too weakly, to the slab and to each other. A star marks what is adsorbed. Energies are electronic, with no zero-point energy unless they say so. PET-MAD ran with D3 dispersion. The slab is Ni36Si72, with its lowest 54 atoms held, in a cell of 1.15 nm² by 30 Å, with a dipole correction. Its k-mesh is 2×2 shifted for structures and 3×3 shifted for energies, which are extrapolated from a Gaussian smearing of 0.2 eV. Each energy had a search for lower electronic states. rev-vdW-DF2's also tested for a magnet, and the other methods have spin only where it found one. In a bond or a structure the slab's atoms are marked (s) and the layer's (l), and z is from the slab's highest atom under the layer alone. Atoms count as bonded within 1.22 times the sum of their covalent radii plus 0.1 Å, and hollows of different stacking aren't told apart. Wavenumbers are with the slab held still, so by the reduced mass the stretch of a bond to one of its atoms is too low, by up to about half where that atom is much the lighter. The layer is held still too, so the stretch of a heavy atom's bond to one of its light atoms can be several times too low. The layer serves as the surface. Its atoms stay near their places in the lowest arrangement found in which all touch the slab, and none of the slab's moves by over about 1.8 Å. Each energy is taken against that layer alone. Whatever the equation names is added to the whole layer. Whether such a layer would form, or last at a process's temperature, isn't tested here.", "the_layer_alone_in_rev-vdW-DF2": {"copies_by_their_bonds": {"Si to 1 Si": 6, "Si to 1 Ni and 3 Si": 3, "Si to 1 Ni and 1 Si": 3}, "contacts_of_bonding_length_between_copies": {"Si–Si": 15}}, "known_errors": ["Against 9 binding energies of H, O and small molecules on Ru, Rh and Ir, derived from measurements, the mean absolute error was 0.33 eV (29% of the mean size) in rev-vdW-DF2, 0.49 (43%) in r²SCAN+rVV10, 0.33 (29%) in optB88-vdW and 0.29 (25%) in RPBE. In rev-vdW-DF2, all of them were too strong. RPBE's error is mostly that of NH₃ and two alkanes, which it binds too weakly or not at all. In rev-vdW-DF2, 7 differences between them of over 0.2 eV (0.61 on average) were 25% off, and 100% had the right sign. So rev-vdW-DF2 missed our pass mark (0.2 eV and 25%, with differences under 50% off and 85% right in sign). Trends between faces are barely tested. No measured case had a halogen, a precursor or a large ligand, or was on Mo or a compound.", "That check is of clean faces. Among spectators only two values were checked, water's binding among O on Ru and CO's barrier to burning among O on Rh (with 0.44 of a layer, against the measured 0.5), and the mean absolute error was 0.18 eV (20% of the mean size) in rev-vdW-DF2, 0.33 (37%) in r²SCAN+rVV10, 0.18 (21%) in optB88-vdW and 0.27 (30%) in RPBE. These are too few for a pass.", "A lower arrangement may exist. A fragment that is no step's reactant has seldom had such a start.", "Of 161 random states and tops on covered faces, a search twice as long from another seed found one lower by over 0.1 eV for 29 (18%), by 1.12 eV at most, and only a higher one for 25. It found one for 1 of the 2 that had none.", "In 14 random cases with no spin in the narrower cells, VASP's r²SCAN+rVV10 gave the saddles' heights over their two ends within 0.008 eV of this program's on average (1.0% of their mean size), and 0.04 eV at worst."], "search": "The learned potential PET-MAD relaxed 32 starts. Another learned potential relaxed the lowest again, with more starts. DFT relaxed 2 of the proposed structures.", "reaction": "Cl(g) → Cl*", "its_energy_eV": {"covered": {"rev-vdW-DF2": -3.74, "r²SCAN+rVV10": -3.85, "optB88-vdW": -3.73, "RPBE": -3.4, "range": "0.45 eV, 12% of their mean size (0.12 eV without RPBE)", "signs": "agree"}, "clean": {"rev-vdW-DF2": -3.57, "r²SCAN+rVV10": -3.67, "optB88-vdW": -3.57, "RPBE": -3.21}}, "rise_from_the_clean_face_eV": {"rev-vdW-DF2": -0.16, "r²SCAN+rVV10": -0.18, "optB88-vdW": -0.17, "RPBE": -0.19, "range": "0.03 eV, 17% of their mean size (0.02 eV without RPBE)", "signs": "agree"}, "in_rev-vdW-DF2": {"bonded": "Cl to 1 Si", "bonded_on_the_clean_face": "Cl to 1 Si", "bonds_to_the_slab_Å": {"Cl1–Si(l)": [2.08]}, "bader_charge_e": -0.74, "work_function_eV": {"the_layer_alone": 4.8, "with_it": 4.81}, "structure_Å": "Cl1 0.00 0.00 3.65; Si(l) 0.00 1.37 2.08"}, "run_times": ["a search for a fragment's layers with the learned potential PET-MAD (129 atoms): 3,088 s on 16 vCPUs (AMD EPYC).", "anneals by molecular dynamics, and relaxations with a learned potential, and not DFT (120 atoms): 154 s on one shared H100.", "relaxations with a learned potential, and not DFT, 2 runs (120 to 121 atoms): 1 to 2 s each on one shared H100.", "rev-vdW-DF2 relaxation of a slab in our DFT code, 7 runs (120 to 121 atoms): 58 to 114 s each on 16 vCPUs (AMD EPYC).", "rev-vdW-DF2 single point on a slab in our DFT code, with a search for lower electronic states, 4 runs (120 to 121 atoms): 41 to 546 s each on 16 vCPUs (AMD EPYC, Intel Xeon).", "a search for a fragment's poses with the learned potential PET-MAD (121 atoms): 124 s on 16 vCPUs (Intel Xeon).", "r²SCAN+rVV10 single point on a slab in our DFT code, with a search for lower electronic states, 2 runs (120 to 121 atoms): 253 to 547 s each on 16 vCPUs (AMD EPYC, Intel Xeon).", "optB88-vdW single point on a slab in our DFT code, with a search for lower electronic states, 2 runs (120 to 121 atoms): 63 to 79 s each on 16 vCPUs (AMD EPYC).", "RPBE single point on a slab in our DFT code, with a search for lower electronic states, 2 runs (120 to 121 atoms): 86 to 108 s each on 16 vCPUs (AMD EPYC, Intel Xeon).", "rev-vdW-DF2 force constants of an adsorbate by finite differences in our DFT code (121 atoms): 375 s on 16 vCPUs (Intel Xeon)."]}